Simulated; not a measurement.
{"reaction": "[Ce(H₂O)₉]⁴⁺ + C₂H₄O₇P₂⁴⁻ ⇌ [Ce(C₂H₅O₇P₂)(OH)(H₂O)₄] + 4 H₂O", "what": "Binding of C₂H₄O₇P₂⁴⁻, to give Ce(IV) with 1 × 1-hydroxyethane-1,1-diphosphonate, at a net charge of 0", "ligand": {"name": "1-hydroxyethane-1,1-diphosphonate", "as_a_neutral_molecule": "C₂H₈O₇P₂", "SMILES_without_its_movable_protons,_and_with_its_donors_numbered": "[O-:1]P([O-:2])(=[O:3])C(C)([O-:7])P([O-:4])([O-:5])=[O:6]"}, "about": "An equilibrium in water at 25 °C and infinite dilution, of the sort that decides what wet etches, cleans and polishes dissolve and keep in solution. A complex here has one central atom, and is given in its lowest form found, with whatever number of bound waters that has. Ions and ligands are crossed to fill series, so many of these species would really precipitate, polymerise or react further, or form too slowly to be seen, and none of that is considered.", "series": ["Binding of C₂H₄O₇P₂⁴⁻, to give M(IV) with 1 × 1-hydroxyethane-1,1-diphosphonate, at a net charge of 0", "Binding of L, with a charge of −4, to give Ce(IV) with 1 × L, at a net charge of 0", "Binding of C₂H₄O₇P₂⁴⁻, to give Ce(IV) with n × 1-hydroxyethane-1,1-diphosphonate, at a net charge of +4 − 4n"], "method": {"solvent": "There are two models of the water, both inside a continuum. The fuller one gives each solute 12 explicit outer waters, beyond any that are bound to its centre. The other has no outer waters. The continuum has no hydrogen bonds, and hydrates small or highly charged ions too weakly, so without outer waters a reaction that neutralises charge is often too favourable by many powers of ten.", "structures": "The learned potential OrbMol-v2, with a cheap continuum and corrections from DFT, searched the number of bound waters, the donors, the protons' places, the shape and the conformation. The lowest forms were then relaxed in B3LYP-D4 by PySCF, in C-PCM water with SMD's radii, with def2-SVP on H to F, def2-TZVP on heavier atoms (less the main groups' f functions), and diffuse functions on N, chalcogens and halogens. They were ranked by their free energy in ωB97M-V, the main method, less 8 kJ/mol for each bound water, which is our estimate of its gain from outer waters. The lowest was given outer waters, as were any close second and any likely form with one or two more bound waters, which may last only among outer ones. The lowest of those was then taken, by that method and the potential's vibrations, or by DFT's own where those were in doubt. It's used in every method. The model with no outer waters uses the form from which that cluster was begun, which needn't be its own lowest. Except under its clusters, a species is described below as it is with no outer waters.", "outer_waters": "The learned potential searched about 250 arrangements of the outer waters on that form, and B3LYP-D4 relaxed the whole of the likeliest cluster in which the solute keeps its protons and ligands. Its vibrations are from one-sided differences of DFT's forces, less the potential's estimate of their anharmonic error. A solute X has the chemical potential of X(H₂O)₁₂, less that of (H₂O)₁₂ at a twelfth of the liquid's concentration. One minimum so stands for the liquid's many arrangements. Bound waters may come off as it relaxes, which leaves more than 12 outer ones, and those further ones are subtracted at water's own chemical potential. The solute's conformation isn't searched again among the waters, so it may keep an inner hydrogen bond that they would really open. A free ligand, or an ion with only water's ligands, usually has the mean of two or three independent searches. Any CCSD(T) value with outer waters is ωB97M-V's, plus what CCSD(T) changes in the reaction without them, in which each proton is for this counted as H₃O⁺ less H₂O. There is none if a species has another form among the waters.", "free_energies": "All methods share the terms for nuclear motion: a rigid rotor with B3LYP-D4's unscaled harmonic vibrations, from differences of its forces, with Grimme's free-rotor entropy for modes under about 100 cm⁻¹. Small imaginary wavenumbers, which waters' nearly free turns often give, count as real. The terms include the spin's multiplicity and the symmetry number, which for a complex and its clusters is that of its donors on the nearest ideal polyhedron, halved if it's chiral and its ligand isn't. A linear complex has the whole molecule's, if that is larger. Other forms, conformers and orbital degeneracy aren't counted. Solutes are at 1 mol/L, and water is the pure liquid.", "stand_ins": "So it searched again, with a closed-shell element standing in for the centre, for the outer waters of [Ce(H₂O)₉]⁴⁺, and for the forms and outer waters of [Ce(C₂H₅O₇P₂)(OH)(H₂O)₄]. DFT relaxed both results with the real element, and the second was taken if it was clearly lower or a new form.", "energies": "Final energies are single points by PySCF, in the def2-TZVPD basis with density fitting, in SMD's continuum of water at 25 °C, with SMD18's radii for Br and I and at least 2 Å for each metal. Elements past Kr have def2's scalar-relativistic core potentials, and there is no other relativity, no spin–orbit coupling and no counterpoise correction. The second continuum is C-PCM, with 1.2 times the van der Waals radii (1.32 Å for H, and at least 2.4 Å for metals) and no surface tensions. The values in a vacuum are on the same structures. There most ions with two or more negative charges don't bind their last electrons, which only the basis holds in. Ce has def2-TZVP, with no diffuse functions.", "water": "With outer waters, a water molecule's chemical potential is the step from (H₂O)₁₂ to (H₂O)₁₃, by the means of about 16 searches of each. Without them, it's that of one molecule in the continuum, at 55.34 mol/L.", "properties": "Charges, spins and Wiberg's bond orders are of ωB97M-V's orbitals in SMD, in intrinsic atomic orbitals that are built on the free atoms' Hartree–Fock orbitals. The frontier levels are that calculation's too, where the lowest empty one is often a diffuse state, and the dipole is about the centre of mass.", "tests": "Of 464 species that were searched again with twice the starts, 13 came out over 14 kJ/mol lower with outer waters, which is 2.5 powers of ten in a constant, and 13 as much higher. The largest fall was 25 kJ/mol. Of 925 searches of outer waters on ions that had several, 1 ended over 25 kJ/mol above their middle one, or the lower of two. Such a stray is left out, but wouldn't be noticed in a complex with a ligand, which nearly always has only one. In 189 reactions with no outer waters, ωB97M-V/def2-QZVPPD was 2.9 kJ/mol from the main method on average (4.2% of their free energies' mean size). In 189 reactions with no outer waters, ωB97M-V by Psi4 was 0.9 kJ/mol from the main method on average (1.3% of their free energies' mean size).", "runs": "The runs below include those on rival forms, whose warnings needn't apply to the forms that are used."}, "results": [{"model": "with 12 outer waters", "equation": "[Ce(H₂O)₉]⁴⁺ + C₂H₄O₇P₂⁴⁻ ⇌ [Ce(C₂H₅O₇P₂)(OH)(H₂O)₄] + 4 H₂O", "known_error": "Against 553 binding constants that were measured, or follow from measured constants, ωB97M-V's values with 12 outer waters were 2.5 powers of ten off on average (50% of their mean size), with a mean error of +1.8. The other methods' average misses were: PBE0-D3(BJ) 3.3, r²SCAN-D4 2.9, CCSD(T) 2.5 (on 131). Between like-charged cases that differ only in the ion or the ligand, the 2741 changes were off by 67% of their measured mean size, and 92% of the 1754 of a power of ten or more had the right sign. Within one oxidation state, the 2708 changes were off by 67% of their measured mean size, and 92% of the 1736 of a power of ten or more had the right sign. The check of ωB97M-V, whose marks were 2 powers of ten, 50% and 85%, was missed. For the 172 with a ligand that we class, like this one, as binding by two donors, the mean error was +2.3, with a standard deviation of 1.8. For the 5 with this ligand, the mean error was +2.5, with a standard deviation of 1.8. Too few have this case's charges or this ion to give an error for those.", "scatter": "Independent searches of one solute's outer waters scatter by about 6 kJ/mol, which here is a standard deviation of about 1.4 in the value.", "log₁₀ K of binding": {"ωB97M-V": 29.3, "PBE0-D3(BJ)": 35.9, "r²SCAN-D4": 32.3}, "agreement": "The 3 methods agree in sign, and span 6.6, or 23% of ωB97M-V's value. They share the structures and the model of the water, whose errors aren't in that spread."}, {"model": "with no outer waters", "equation": "[Ce(H₂O)₉]⁴⁺ + C₂H₄O₇P₂⁴⁻ ⇌ [Ce(C₂H₅O₇P₂)(OH)(H₂O)₄] + 4 H₂O", "known_error": "Against 553 binding constants that were measured, or follow from measured constants, ωB97M-V's values with no outer waters were 9.3 powers of ten off on average (185% of their mean size), with a mean error of +9.3. The other methods' average misses were: PBE0-D3(BJ) 10.0, r²SCAN-D4 10.1, LC-ωPBE-D3(BJ) 10.4, CCSD(T) 9.1 (on 188). Between like-charged cases that differ only in the ion or the ligand, the 2741 changes were off by 121% of their measured mean size, and 93% of the 1754 of a power of ten or more had the right sign. Within one oxidation state, the 2708 changes were off by 120% of their measured mean size, and 93% of the 1736 of a power of ten or more had the right sign. The check of ωB97M-V, whose marks were 2 powers of ten, 50% and 85%, was missed. For the 172 with a ligand that we class, like this one, as binding by two donors, the mean error was +9.8, with a standard deviation of 4.6. For the 5 with this ligand, the mean error was +17.5, with a standard deviation of 4.3. Too few have this case's charges or this ion to give an error for those.", "log₁₀ K of binding": {"ωB97M-V": 59.7, "PBE0-D3(BJ)": 63.9, "r²SCAN-D4": 61.3, "LC-ωPBE-D3(BJ)": 64.2}, "agreement": "The 4 methods agree in sign, and span 4.5, or 8% of ωB97M-V's value. They share the structures and the model of the water, whose errors aren't in that spread.", "in_another_continuum": {"ωB97M-V in C-PCM": 98.5}}], "free_energy's_parts_kJ_per_mol": {"ωB97M-V energy in a vacuum": -6063.1, "ωB97M-V SMD solvation": 5798.0, "B3LYP-D4 nuclear motion, with spin and symmetry": -75.8, "total with no outer waters": -340.9, "ωB97M-V change to the model with outer waters": 173.7, "total with 12 outer waters": -167.2}, "second_search": {"about": "The species were searched again, with twice the starts and other random numbers, and their outer waters once more. The record's other values are the first search's.", "equation": "[Ce(H₂O)₉]⁴⁺ + C₂H₄O₇P₂⁴⁻ ⇌ [Ce(C₂H₅O₇P₂)(OH)(H₂O)₄] + 4 H₂O", "ωB97M-V's log₁₀ K of binding": {"with 12 outer waters": 24.7, "with no outer waters": 62.1}, "ωB97M-V_free_energy_above_the_first_search's_form_with_no_outer_waters_kJ_per_mol": {"[Ce(H₂O)₉]⁴⁺": 3.8, "C₂H₄O₇P₂⁴⁻": 0.1, "[Ce(C₂H₅O₇P₂)(OH)(H₂O)₄]": -9.6}}, "species": [{"species": "[Ce(H₂O)₉]⁴⁺", "spin": "singlet", "coordination_number": 9, "shape": "tricapped trigonal prismatic", "bonds_to_the_centre": [{"donor": "H₂O", "B3LYP-D4_lengths_Å": [2.429, 2.435, 2.435, 2.436, 2.44, 2.449, 2.452, 2.456, 2.459], "ωB97M-V_bond_orders": [0.47, 0.47, 0.47, 0.47, 0.46, 0.46, 0.44, 0.44, 0.44]}], "ωB97M-V_charges_e": {"Ce": 1.57, "H₂O, on average": 0.27}, "most_positive_proton": {"on": "O", "ωB97M-V_charge_e": 0.445, "B3LYP-D4_bond_length_Å": 0.973}, "ωB97M-V_levels_eV": {"highest filled": -12.824, "lowest empty": -3.709}, "ωB97M-V_dipole_D": 1.84, "ωB97M-V_SMD_solvation_energy_kJ_per_mol": -3161.9, "B3LYP-D4_zero_point_energy_kJ_per_mol": 577.0, "symmetry_number": 6, "searched": {"relaxations by the learned potential": 264, "constitutions ranked by DFT": 10, "forms that DFT began to relax": 6}, "other_forms": [{"form": "[Ce(H₂O)₈]⁴⁺", "spin": "singlet", "shape": "square antiprismatic", "donors": {"H₂O": 8}, "free_energy_above_it_with_no_outer_waters_kJ_per_mol": {"ωB97M-V": 5.7, "PBE0-D3(BJ)": -0.1, "r²SCAN-D4": 8.8, "LC-ωPBE-D3(BJ)": -2.1}}], "forms_compared_with_outer_waters": {"about": "Each is from its own search, and as DFT left it. Their free energies are by ωB97M-V and the learned potential's vibrations, and are unsure by about 10 kJ/mol. ", "forms": [{"form": "[Ce(H₂O)₉]⁴⁺", "spin": "singlet", "shape": "tricapped trigonal prismatic", "donors": {"H₂O": 9}, "free_energy_kJ_per_mol": 0}, {"form": "[Ce(H₂O)₈]⁴⁺", "spin": "singlet", "shape": "square antiprismatic", "donors": {"H₂O": 8}, "free_energy_kJ_per_mol": 7}]}, "its_clusters_with_outer_waters": [{"hydrogen_bonds_given_to_the_outer_waters": 18, "hydrogen_bonds_taken_from_them": 1, "ωB97M-V_charge_on_them_e": 1.22, "B3LYP-D4_bonds_to_the_centre_Å": {"H₂O": [2.387, 2.39, 2.406, 2.432, 2.459, 2.478, 2.481, 2.488, 2.496]}, "ωB97M-V_chemical_potential_less_that_with_no_outer_waters_kJ_per_mol": -79.1}, {"hydrogen_bonds_given_to_the_outer_waters": 18, "hydrogen_bonds_taken_from_them": 1, "ωB97M-V_charge_on_them_e": 1.19, "B3LYP-D4_bonds_to_the_centre_Å": {"H₂O": [2.365, 2.428, 2.446, 2.448, 2.453, 2.468, 2.47, 2.48, 2.505]}, "ωB97M-V_chemical_potential_less_that_with_no_outer_waters_kJ_per_mol": -78.7}]}, {"species": "C₂H₄O₇P₂⁴⁻", "spin": "singlet", "the_ligands'_movable_protons_are_on": {"alcohol O": 1}, "most_positive_proton": {"on": "O", "ωB97M-V_charge_e": 0.375, "B3LYP-D4_bond_length_Å": 0.977}, "ωB97M-V_most_negative_donor's_charge_e": -1.23, "ωB97M-V_levels_eV": {"highest filled": -8.536, "lowest empty": 1.24}, "ωB97M-V_dipole_D": 9.44, "ωB97M-V_SMD_solvation_energy_kJ_per_mol": -3119.6, "B3LYP-D4_zero_point_energy_kJ_per_mol": 216.3, "symmetry_number": 1, "searched": {"relaxations by the learned potential": 264, "constitutions ranked by DFT": 2, "forms that DFT began to relax": 5}, "its_clusters_with_outer_waters": [{"hydrogen_bonds_given_to_the_outer_waters": 0, "hydrogen_bonds_taken_from_them": 15, "ωB97M-V_charge_on_them_e": -1.2, "ωB97M-V_chemical_potential_less_that_with_no_outer_waters_kJ_per_mol": -110.8}, {"hydrogen_bonds_given_to_the_outer_waters": 0, "hydrogen_bonds_taken_from_them": 14, "ωB97M-V_charge_on_them_e": -1.15, "ωB97M-V_chemical_potential_less_that_with_no_outer_waters_kJ_per_mol": -105.7}, {"hydrogen_bonds_given_to_the_outer_waters": 0, "hydrogen_bonds_taken_from_them": 15, "ωB97M-V_charge_on_them_e": -1.21, "ωB97M-V_chemical_potential_less_that_with_no_outer_waters_kJ_per_mol": -111.9}]}, {"species": "[Ce(C₂H₅O₇P₂)(OH)(H₂O)₄]", "spin": "singlet", "coordination_number": 8, "shape": "dodecahedral", "bonds_to_the_centre": [{"donor": "phosphoryl O of C₂H₅O₇P₂", "B3LYP-D4_lengths_Å": [2.318, 2.37, 2.416], "ωB97M-V_bond_orders": [0.68, 0.55, 0.56]}, {"donor": "OH", "B3LYP-D4_lengths_Å": [2.107], "ωB97M-V_bond_orders": [1.21]}, {"donor": "H₂O", "B3LYP-D4_lengths_Å": [2.516, 2.538, 2.542, 2.564], "ωB97M-V_bond_orders": [0.35, 0.34, 0.33, 0.33]}], "ωB97M-V_charges_e": {"Ce": 1.33, "C₂H₅O₇P₂": -1.79, "H₂O, on average": 0.18, "OH": -0.26}, "the_ligands'_movable_protons_are_on": {"alcohol O": 1, "phosphoryl O": 1}, "most_positive_proton": {"on": "O", "ωB97M-V_charge_e": 0.435, "B3LYP-D4_bond_length_Å": 0.971}, "ωB97M-V_levels_eV": {"highest filled": -9.496, "lowest empty": -1.501}, "ωB97M-V_dipole_D": 28.1, "ωB97M-V_SMD_solvation_energy_kJ_per_mol": -360.3, "B3LYP-D4_zero_point_energy_kJ_per_mol": 535.5, "symmetry_number": 0.5, "searched": {"relaxations by the learned potential": 1176, "constitutions ranked by DFT": 125, "forms that DFT began to relax": 26}, "other_forms": [{"form": "[Ce(C₂H₅O₇P₂)(OH)(H₂O)₄]", "spin": "singlet", "shape": "square antiprismatic", "donors": {"phosphoryl O of C₂H₅O₇P₂": 2, "alcohol O of C₂H₅O₇P₂": 1, "H₂O": 4, "OH": 1}, "the_ligands'_movable_protons_are_on": {"phosphoryl O": 2}, "free_energy_above_it_with_no_outer_waters_kJ_per_mol": {"ωB97M-V": 1.4, "PBE0-D3(BJ)": -2.9, "r²SCAN-D4": -1.9, "LC-ωPBE-D3(BJ)": -2.3}}, {"form": "[Ce(C₂H₅O₇P₂)(OH)(H₂O)₃]", "spin": "singlet", "shape": "pentagonal bipyramidal", "donors": {"phosphoryl O of C₂H₅O₇P₂": 3, "H₂O": 3, "OH": 1}, "the_ligands'_movable_protons_are_on": {"alcohol O": 1, "phosphoryl O": 1}, "free_energy_above_it_with_no_outer_waters_kJ_per_mol": {"ωB97M-V": -1.9, "PBE0-D3(BJ)": -7.9, "r²SCAN-D4": 1.3, "LC-ωPBE-D3(BJ)": -9.9}}], "B3LYP-D4_harmonic_wavenumbers_cm⁻¹": "46 56 62 70 75 90 97 108 112 116 131 139 147 149 154 164 178 183 186 192 206 216 222 229 239 243 248 256 275 283 302 303 323 328 335 340 350 378 394 418 426 441 461 464 466 471 480 491 518 534 562 631 786 816 856 910 935 952 988 1017 1064 1115 1132 1162 1181 1313 1382 1433 1448 1552 1558 1562 1586 3042 3126 3145 3382 3744 3745 3746 3748 3751 3774 3799 3825 3832 3833", "B3LYP-D4_atoms_Å": "Ce 0.000 0.000 0.000; O -1.316 -1.433 -1.433; P -0.248 -1.579 -2.547; O 0.767 -0.460 -2.139; O -0.733 -1.534 -3.959; C 0.642 -3.189 -2.237; C -0.368 -4.335 -2.187; O 1.549 -3.461 -3.313; P 1.613 -3.032 -0.667; O 0.772 -2.218 0.316; O 2.974 -2.481 -0.965; O 1.821 -4.507 -0.071; H -1.043 -4.228 -1.327; H -0.973 -4.345 -3.106; H 0.159 -5.297 -2.104; O 0.615 -0.324 2.445; O 2.561 0.110 -0.048; O 0.401 1.961 0.658; O -2.147 -0.476 1.222; O -1.640 1.461 -1.272; H 2.298 -2.845 -3.262; H 1.023 -4.921 0.302; H 0.186 0.270 3.081; H 0.461 -1.223 2.776; H 2.887 -0.766 -0.371; H 2.940 0.221 0.838; H 1.207 2.217 1.136; H -2.932 -0.528 0.652; H -2.381 0.135 1.940; H -2.366 0.964 -1.682; H -2.055 2.188 -0.782", "forms_compared_with_outer_waters": {"about": "Each is from its own search, and as DFT left it. Their free energies are by ωB97M-V and the learned potential's vibrations, and are unsure by about 10 kJ/mol. ", "forms": [{"form": "[Ce(C₂H₅O₇P₂)(OH)(H₂O)₄]", "spin": "singlet", "shape": "dodecahedral", "donors": {"phosphoryl O of C₂H₅O₇P₂": 3, "H₂O": 4, "OH": 1}, "the_ligands'_movable_protons_are_on": {"alcohol O": 1, "phosphoryl O": 1}, "free_energy_kJ_per_mol": 0}, {"form": "[Ce(C₂H₅O₇P₂)(OH)(H₂O)₄]", "spin": "singlet", "shape": "dodecahedral", "donors": {"phosphoryl O of C₂H₅O₇P₂": 2, "alcohol O of C₂H₅O₇P₂": 1, "H₂O": 4, "OH": 1}, "the_ligands'_movable_protons_are_on": {"phosphoryl O": 2}, "free_energy_kJ_per_mol": 11}, {"form": "[Ce(C₂H₅O₇P₂)(OH)(H₂O)₃]", "spin": "singlet", "shape": "pentagonal bipyramidal", "donors": {"phosphoryl O of C₂H₅O₇P₂": 3, "H₂O": 3, "OH": 1}, "the_ligands'_movable_protons_are_on": {"alcohol O": 1, "phosphoryl O": 1}, "free_energy_kJ_per_mol": 49}]}, "its_clusters_with_outer_waters": [{"hydrogen_bonds_given_to_the_outer_waters": 9, "hydrogen_bonds_taken_from_them": 9, "ωB97M-V_charge_on_them_e": 0.22, "B3LYP-D4_bonds_to_the_centre_Å": {"phosphoryl O of C₂H₅O₇P₂": [2.291, 2.331, 2.556], "OH": [2.157], "H₂O": [2.448, 2.461, 2.538, 2.566]}, "ωB97M-V_chemical_potential_less_that_with_no_outer_waters_kJ_per_mol": -50.8}], "the_first_cluster's_B3LYP-D4_atoms_Å": "Ce 0.000 0.000 0.000; O -1.616 -1.445 -1.353; P -0.652 -1.569 -2.559; O 0.425 -0.481 -2.241; O -1.280 -1.435 -3.915; C 0.221 -3.207 -2.411; C -0.817 -4.327 -2.317; O 1.006 -3.461 -3.577; P 1.298 -3.171 -0.883; O 0.641 -2.197 0.104; O 2.721 -2.804 -1.218; O 1.259 -4.613 -0.243; H -1.387 -4.272 -1.382; H -1.519 -4.259 -3.162; H -0.310 -5.301 -2.357; O 0.795 -0.474 2.394; O 2.507 -0.007 -0.399; O 0.704 1.889 0.768; O -1.986 -0.206 1.440; O -1.376 1.633 -1.197; H 1.651 -2.734 -3.720; H 0.545 -4.720 0.489; H 0.216 -0.030 3.054; H 0.882 -1.424 2.664; H 2.755 -0.901 -0.716; H 2.984 0.108 0.457; H 1.562 1.909 1.222; H -2.879 0.125 1.153; H -1.827 0.155 2.346; H -1.865 1.394 -2.027; H -1.980 2.216 -0.659; O -3.026 3.091 0.352; H -2.431 3.182 1.132; H -3.614 2.332 0.553; O -2.422 -2.980 0.818; H -2.366 -2.180 1.372; H -2.129 -2.625 -0.051; O 2.797 -1.251 -3.554; H 3.081 -1.765 -2.770; H 2.044 -0.737 -3.193; O -1.138 0.901 3.772; H -1.539 0.887 4.653; H -1.146 1.839 3.457; O 1.378 -3.065 3.011; H 2.230 -3.049 2.502; H 1.627 -3.221 3.934; O -1.066 3.189 2.330; H -0.366 2.789 1.744; H -0.721 4.048 2.616; O 3.705 -2.728 1.563; H 3.505 -2.759 0.606; H 3.788 -1.773 1.768; O 3.465 0.032 2.140; H 2.527 0.001 2.442; H 3.908 0.723 2.655; O -2.756 0.944 -3.479; H -2.220 0.186 -3.805; H -3.479 0.495 -2.993; O -0.439 -4.694 1.685; H -1.168 -4.088 1.396; H 0.130 -4.145 2.274; O -4.176 -0.686 -1.674; H -4.746 -1.440 -1.886; H -3.260 -1.055 -1.561; O -4.388 0.681 0.626; H -4.456 0.165 -0.221; H -5.147 0.421 1.170"}], "run_times": ["a search by a learned potential (OrbMol-v2, with a cheap continuum), with single points by B3LYP-D4 in C-PCM water in PySCF, 2 runs (3 to 31 atoms): 18 to 509 s each on 8 vCPUs (AMD EPYC).", "relaxation of the likeliest forms by B3LYP-D4 in C-PCM water, in PySCF, 10 runs (31 to 40 atoms): 1,347 to 6,510 s each on 16 vCPUs (AMD EPYC, Intel Xeon).", "a search by a learned potential (OrbMol-v2, with a cheap continuum), with single points and forces by B3LYP-D4 in C-PCM water in PySCF (31 atoms): 611 s on 8 vCPUs (AMD EPYC).", "relaxation of the likeliest forms by B3LYP-D4 in C-PCM water, in PySCF (3 atoms): 17 s on 4 vCPUs (AMD EPYC).", "vibrations by B3LYP-D4 in C-PCM water, in PySCF (3 atoms): 5 s on 4 vCPUs (AMD EPYC).", "def2-TZVPD single points in PySCF, in four functionals in SMD water, and in ωB97M-V also in C-PCM and a vacuum, 7 runs (3 to 25 atoms): 11 to 1,342 s each on 4 vCPUs (AMD EPYC).", "def2-TZVPD single points in PySCF, in four functionals in SMD water, and in ωB97M-V also in C-PCM and a vacuum, 10 runs (25 to 31 atoms): 669 to 2,160 s each on 8 vCPUs (AMD EPYC, Intel Xeon).", "vibrations by B3LYP-D4 in C-PCM water, in PySCF, 6 runs (15 to 28 atoms): 218 to 1,379 s each on 16 vCPUs (AMD EPYC, Intel Xeon).", "a search of outer waters by a learned potential (OrbMol-v2, with a cheap continuum), 16 runs (51 to 73 atoms): 739 to 1,985 s each on 32 vCPUs (AMD EPYC, Intel Xeon).", "relaxation with outer waters by B3LYP-D4 in C-PCM water, in PySCF, 21 runs (61 to 70 atoms): 1,048 to 5,425 s each on 32 vCPUs (AMD EPYC, Intel Xeon).", "a search of outer waters by a learned potential (OrbMol-v2, with a cheap continuum), with a closed-shell stand-in for the centre, 12 runs (61 to 73 atoms): 1,114 to 2,932 s each on 32 vCPUs (AMD EPYC, Intel Xeon).", "relaxation with outer waters in PySCF, with no result as it ran out of memory: 476 s on 16 vCPUs (AMD EPYC).", "relaxation with outer waters by B3LYP-D4 in C-PCM water, in PySCF, 3 runs (64 to 73 atoms): 1,196 to 7,316 s each on 60 vCPUs (AMD EPYC, Intel Xeon).", "def2-TZVPD single points in PySCF, in three functionals in SMD water, 10 runs (51 to 64 atoms): 578 to 2,083 s each on 32 vCPUs (AMD EPYC, Intel Xeon).", "vibrations with outer waters by B3LYP-D4 in C-PCM water, in PySCF, 32 runs (51 to 67 atoms): 1,850 to 5,047 s each on 32 vCPUs (AMD EPYC, Intel Xeon).", "a search by a learned potential (OrbMol-v2, with a cheap continuum), with single points by B3LYP-D4 in C-PCM water in PySCF, 5 runs (15 to 40 atoms): 89 to 3,733 s each on 16 vCPUs (AMD EPYC, Intel Xeon).", "relaxation of the likeliest forms by B3LYP-D4 in C-PCM water, in PySCF, 2 runs (15 atoms): 344 to 403 s each on 8 vCPUs (AMD EPYC).", "relaxation with outer waters by B3LYP-D4 in C-PCM water, in PySCF, 4 runs (51 atoms): 835 to 1,481 s each on 16 vCPUs (AMD EPYC, Intel Xeon).", "a search by a learned potential (OrbMol-v2, with a cheap continuum), with single points and forces by B3LYP-D4 in C-PCM water in PySCF, 5 runs (31 to 40 atoms): 613 to 4,290 s each on 16 vCPUs (AMD EPYC).", "a search by a learned potential (OrbMol-v2, with a cheap continuum and a closed-shell stand-in for the centre), with single points and forces by B3LYP-D4 in C-PCM water in PySCF (40 atoms): 3,761 s on 16 vCPUs (Intel Xeon).", "def2-TZVPD single points in PySCF, in four functionals in SMD water, and in ωB97M-V also in C-PCM and a vacuum, 17 runs (31 to 37 atoms): 988 to 1,830 s each on 16 vCPUs (AMD EPYC, Intel Xeon).", "vibrations by B3LYP-D4 in C-PCM water, in PySCF, 8 runs (28 to 34 atoms): 1,321 to 2,588 s each on 32 vCPUs (AMD EPYC, Intel Xeon).", "a search for forms with more bound waters by a learned potential (OrbMol-v2, with a cheap continuum), with single points by B3LYP-D4 in C-PCM water in PySCF, 2 runs (34 to 37 atoms): 136 to 179 s each on 16 vCPUs (AMD EPYC, Intel Xeon).", "def2-TZVPD single points in PySCF, in three functionals in SMD water, 6 runs (67 to 73 atoms): 1,563 to 2,194 s each on 60 vCPUs (AMD EPYC, Intel Xeon).", "a search by a learned potential, with no result as it passed its time limit: 5,404 s on 16 vCPUs (AMD EPYC).", "a search by a learned potential (OrbMol-v2, with a cheap continuum and a closed-shell stand-in for the centre), with single points and forces by B3LYP-D4 in C-PCM water in PySCF (40 atoms): 5,027 s on 32 vCPUs (Intel Xeon).", "relaxation with outer waters in PySCF, with no result as it ran out of memory, 2 runs: 328 to 624 s each on 32 vCPUs (AMD EPYC)."]}